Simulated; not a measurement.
{"formula": "SrNH", "space_group": "Pnma", "property": "point defect", "of": {"defect": "Ce on Sr's site"}, "method": {"name": "r²SCAN supercell at one k-point, searched from several starting structures in PBEsol, corrected for its size, and set against HSE06's band edges", "program": "VASP 6.6.1, with our DFT code for the band edges and the permittivity, and pydefect 0.10.1 for the correction", "known_error": "Levels of a 4f shell weren't checked against measurement, but in r²SCAN Eu's lay 1.1 and 2.9 eV nearer the valence band, in two crystals, than an empirical model of spectra puts them; formation energies were 0.5 eV off for Schottky and Frenkel pairs, nearly all in halides, and a like calculation of neutral oxygen vacancies was 0.8 eV off."}, "notes": ["Charges from +2 to −4 were calculated, in a supercell of 72 atoms whose images lie 10.2 Å apart. There, at one mean-value k-point, away from Γ, VASP relaxed 28 defect structures with PBEsol, and then, with r²SCAN, the best at each charge that the defect held. A relaxation stops, often at its first step in the second functional, once it is predicted to gain under 4 meV more in the first or 8 meV in the second, and that gain is counted. One that runs out of steps may have up to 50 meV left. The size correction (after Kumagai and Oba) uses a static permittivity of 18 to 45 by axis.", "Each charge's spin was chosen at a k-point that splits degenerate levels, and in PBEsol unless another came close there, so a higher one may be the true one. Only the nearest neighbours are listed, so longer bonds may be left out.", "The remaining notes are on the crystal's structure and ground state.", "The gap in r²SCAN is typically 20 to 30% too narrow, by our tests."], "caution": "Some of these results are doubtful; see the notes after them.", "structure": {"cell": {"a": 7.535, "b": 3.945, "c": 5.6}, "sites": [["Sr", "4c", 0.1472, 0.25, 0.1918], ["N", "4c", 0.1156, 0.25, 0.7371], ["H", "4c", 0.018, 0.25, 0.6084]], "relaxed_in": "r²SCAN", "starting_structure": "a calculated one from the Materials Project"}, "values": {"stable_charges": null, "transition_levels": null, "formation_energy_with_fermi_level_at_valence_band_top_eV": null, "formation_energy_with_fermi_level_in_mid_gap_eV": null}, "ground_state": {"method": "r²SCAN", "program": "our DFT code", "energy_above_hull_meV_per_atom": 0, "magnetic_order": "none"}, "notes_on_the_results": {"notes": ["The band edges are HSE06's, by our DFT code, 3.2 eV apart. Aligned by the mean electrostatic potential, HSE06's valence-band top lies 0.55 eV below r²SCAN's, and its conduction-band bottom 0.23 eV above r²SCAN's, whose gap is 2.38 eV with the supercell's settings. Unless it is said below, a deep level stays put while those edges move, so its depth changes by that edge's shift.", "The defect's levels aren't settled, since at a charge of +1, 0, −1, −2, −3 and −4 a run didn't finish or didn't settle.", "The study goes on without counting those runs of the defect, so none of the numbers below is settled. That leaves no calculated state at a charge of +1, −1 and −3, though one there may be stable. It may lie far lower, so any formation energy below may be far too high, and any charge beyond those that were calculated is a guess. As the Fermi level rises through the gap, the defect's charge goes from +2 to 0. (+2/0) isn't settled: at a charge of +1, a state that holds its electron may be missing. The charge of 0 may not be stable at all, since the state at a charge of +1 may lie lower. At a charge of 0 the electron has a wide orbital made of the band's own states, so that electron's energy is counted from the conduction-band bottom, and moves with it from r²SCAN to HSE06.", "At a charge of +2, it has 6 N at 2.27 to 2.71 Å and 3 H at 2.54 to 2.58 Å, where Sr had 3 H at 2.53 to 2.59 Å and 6 N at 2.56 to 3.06 Å. At a charge of 0, with two unpaired electrons and 75% of the atoms' spin on one Ce, it has 6 N at 2.36 to 2.96 Å and 3 H at 2.57 to 2.65 Å, where Sr had 3 H at 2.53 to 2.59 Å and 6 N at 2.56 to 3.06 Å.", "Formation energy, not settled: 0.92 eV with the Fermi level in mid-gap (−2.25 eV at the valence-band top and 2.60 eV at the conduction-band bottom), under the conditions of growth that favour the defect most, with chemical potentials, counted from the elements at 0 K, of −2.70 eV for Ce and −0.60 eV for Sr, in equilibrium with H₂ gas at 1000 K and 1 bar and solid SrCeN₂ from the Materials Project. Where the energy is below zero, the defect would form until it had moved the Fermi level.", "At a charge of +2, +1, 0, −1, −2, −3 and −4 at least one starting structure didn't settle, or rearranged the whole cell, and is left out. Where Ce has a partly filled d or f shell, its levels are less sure, since r²SCAN misplaces such a shell. At a charge of −2 a state with two unpaired electrons lay lowest in PBEsol, but had some of its charge in a band. So the one that was kept, with no unpaired electrons, may be an excited state, and that charge more stable than it seems. Spin–orbit coupling is left out, though it is strong in the f shell of Ce. Not every starting structure settled in the search for a distortion that traps an electron at a charge of +2, so a lower state at a charge of +1 may have been missed.", "These further numbers aren't settled. By r²SCAN's own states, at +2, 0, −2 and −4, (+2/0) lies 0.75 eV below the conduction-band bottom. A carrier in a wide orbital is counted from its band edge there, and moves with it from r²SCAN to HSE06. The energy of so spread an electron depends on the cell. At its one k-point, the perfect crystal's lowest empty level lies 0.31 eV above the conduction-band bottom. At a charge of +1 the search for a trapped electron found one that is bound by 2.25 eV, but without the electron that structure didn't settle. The distortion that traps the electron costs 0.60 eV, so that its light would peak at 0.32 eV. With a calculated band mass of 0.65 free-electron masses, a hydrogen-like model would bind the electron at a charge of +1 by roughly 0.038 eV.", "The remaining notes are on the crystal's structure and ground state.", "Learned potentials relaxed some other structures of this formula and put them higher, and DFT didn't calculate them, so one may still be lower."]}, "run_times": {"this_property": ["Our DFT code, r²SCAN single point (12 atoms, 48 k-points): 6 s on 4 vCPUs (Intel Xeon).", "Our DFT code, HSE06 single point with band energies (12 atoms, 64 k-points, bands at 1 k-point): 32 s on 16 vCPUs (AMD EPYC).", "Our DFT code, r²SCAN single point with band energies (12 atoms, 108 k-points, bands at 4 k-points): 8 s on 4 vCPUs (Intel Xeon).", "Our DFT code, r²SCAN DFPT Γ-point phonons, permittivity and Born charges with their ground state (12 atoms, 96 k-points, further k-points of its own for the field's response): 24 s on 16 vCPUs (AMD EPYC).", "pydefect, finite-size charge corrections, 23 runs: 2 to 5 s each on 4 vCPUs, summing to 63 s.", "Its runs, timed or not, include those on the perfect crystal, and any on an element, but not those behind its hull of competing phases."]}}